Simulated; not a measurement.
{"series": "Sb in place of Si at the grain boundaries of CoSi2 (fluorite)", "what_changes": "the boundary", "about": "These values are gathered from the members' own records, and the series may have further members that aren't given here. A pair of members is compared in the methods that have both. The methods disagree on it if two put it in opposite orders, each by more than any stated margin, and it's otherwise too close to tell if one is within that margin. Signs are counted likewise. A percentage is null where the mean size is within the margin. Agreement between methods doesn't show that they're right.", "quantities": [{"quantity": "segregation energy, in eV: the guest's lowest form at the boundary less its lowest in the bulk, so negative where it's bound", "methods_and_checks": ["r²SCAN relaxations, from a learned potential's search, with the other methods as single points on those structures, scaled to their own lattices. They're at 0 K, with one guest in a small periodic cell. A guest is kept to its named sort of site, in the bulk too, though it may prefer another. In our tests on 6 cases in conducting compounds, twice the area moved the lowest segregation energy by 0.03 eV on average (3% of the mean size, and at most 0.05 eV), and the change in the work of separation by 0.02 eV on average (2% of the mean size, and at most 0.03 eV). Harder searches on other potentials found a form over 0.05 eV lower, in the bulk or at the boundary, in 1 of 20 random cases, and on the faces in 1 of 20. The wider cells were of NiAl, RuAl and TiN, the searches were in those, ZrN and TaN, and neither had a silicide or an antisite. Too few measurements could be compared to pass or fail our segregation energies in conducting compounds. Against the only one, a loosely measured free energy in NiAl, r²SCAN bound the guest too strongly, by 438% of the measured size."], "members": [{"member": "Σ3 (112)[1-10] symmetric tilt boundary", "r²SCAN": -0.68, "PBEsol": -0.73, "RPBE": -0.64}, {"member": "Σ9 (221)[1-10] symmetric tilt boundary", "r²SCAN": -0.63, "PBEsol": -0.63, "RPBE": -0.6}, {"member": "Σ11 (113)[1-10] symmetric tilt boundary", "r²SCAN": -0.62, "PBEsol": -0.58, "RPBE": -0.64}, {"member": "Σ5 (310)[001] symmetric tilt boundary", "r²SCAN": -0.75, "PBEsol": -0.72, "RPBE": -0.72}], "agreement": {"margin": 0.05, "all methods": {"on_each_member's_sign": {"agree": 4, "disagree": 0}, "on_each_pair's_order": {"agree": 2, "disagree": 0, "too_close_to_tell": 4}}, "PBEsol against r²SCAN": {"on_each_member's_sign": {"agree": 4, "disagree": 0}, "on_each_pair's_order": {"agree": 3, "disagree": 0, "too_close_to_tell": 3}, "mean_difference": 0.005, "mean_absolute_difference_as_percent_of_the_mean_size": 4.5, "mean_absolute_difference_in_changes_between_members_as_percent_of_their_mean_size": 68.2}, "RPBE against r²SCAN": {"on_each_member's_sign": {"agree": 4, "disagree": 0}, "on_each_pair's_order": {"agree": 3, "disagree": 0, "too_close_to_tell": 3}, "mean_difference": 0.02, "mean_absolute_difference_as_percent_of_the_mean_size": 4.5, "mean_absolute_difference_in_changes_between_members_as_percent_of_their_mean_size": 40.9}}}, {"quantity": "change in the ideal work of separation, in eV for each guest, when the boundary is parted into two free faces, with the guest in its lowest form on or just under either face", "methods_and_checks": ["r²SCAN relaxations, from a learned potential's search, with the other methods as single points on those structures, scaled to their own lattices. They're at 0 K, with one guest in a small periodic cell. A guest is kept to its named sort of site, in the bulk too, though it may prefer another. In our tests on 6 cases in conducting compounds, twice the area moved the lowest segregation energy by 0.03 eV on average (3% of the mean size, and at most 0.05 eV), and the change in the work of separation by 0.02 eV on average (2% of the mean size, and at most 0.03 eV). Harder searches on other potentials found a form over 0.05 eV lower, in the bulk or at the boundary, in 1 of 20 random cases, and on the faces in 1 of 20. The wider cells were of NiAl, RuAl and TiN, the searches were in those, ZrN and TaN, and neither had a silicide or an antisite. Too few measurements could be compared to pass or fail our changes to cohesion in conducting compounds. r²SCAN had the right sign for 0 of 2 guests that mechanical tests find to strengthen NiAl's boundaries, or for 2 of 2 with the guest left where the cut finds it. No other compound was checked."], "members": [{"member": "Σ3 (112)[1-10] symmetric tilt boundary", "note": "So its faces are metastable, and the value of a guest that disturbs them is unsure by up to about 0.9 eV.", "r²SCAN": -1.79, "PBEsol": -1.57, "RPBE": -1.71}, {"member": "Σ9 (221)[1-10] symmetric tilt boundary", "r²SCAN": -1.69, "PBEsol": -1.55, "RPBE": -1.58}, {"member": "Σ11 (113)[1-10] symmetric tilt boundary", "note": "In r²SCAN, on the faces, the cell without the guest is magnetic, which may be an artefact. So its faces are metastable, and the value of a guest that disturbs them is unsure by up to about 0.6 eV.", "r²SCAN": -2.13, "PBEsol": -2.02, "RPBE": -1.92}, {"member": "Σ5 (310)[001] symmetric tilt boundary", "note": "A form that counts on the faces moves three or more of the host's atoms by over 0.6 Å in this narrow cell, so its energy may depend on the coverage. In r²SCAN and RPBE, on the faces, the cell without the guest is magnetic, which may be an artefact. So its faces are metastable, and the value of a guest that disturbs them is unsure by up to about 0.6 eV. ", "r²SCAN": -2.03, "PBEsol": -1.92, "RPBE": -1.86}], "agreement": {"margin": 0.05, "all methods": {"on_each_member's_sign": {"agree": 4, "disagree": 0}, "on_each_pair's_order": {"agree": 5, "disagree": 0, "too_close_to_tell": 1}}, "PBEsol against r²SCAN": {"on_each_member's_sign": {"agree": 4, "disagree": 0}, "on_each_pair's_order": {"agree": 5, "disagree": 0, "too_close_to_tell": 1}, "mean_difference": 0.145, "mean_absolute_difference_as_percent_of_the_mean_size": 7.6, "mean_absolute_difference_in_changes_between_members_as_percent_of_their_mean_size": 23.1}, "RPBE against r²SCAN": {"on_each_member's_sign": {"agree": 4, "disagree": 0}, "on_each_pair's_order": {"agree": 6, "disagree": 0}, "mean_difference": 0.142, "mean_absolute_difference_as_percent_of_the_mean_size": 7.5, "mean_absolute_difference_in_changes_between_members_as_percent_of_their_mean_size": 28.8}}}]}